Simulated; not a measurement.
{"formula": "Y4Ir7Ga6", "space_group": "Im-3m", "property": "orbital make-up of the electronic states", "method": {"name": "r²SCAN, with Löwdin's projections of the states", "program": "our DFT code", "known_error": "In our tests on 61 crystals, our DFT code and VASP agreed within 0.05 eV on a centre and 1 point on a share nine times in ten, but another choice of orbitals often changes a share by 10 to 60% of itself, and typically moves a centre by 0.1 eV, or by 0.3 for an early metal's d and 0.7 for a metal's p."}, "notes": ["Our DFT code projects the states on free atoms' orbitals, made orthogonal by Löwdin's method, and our own script averages over energy, so counts and shares are approximate.", "A shell's centre is the mean energy of the middle 80% of its filled states, over all its element's atoms, and its marks are the means around their 10% and 90% points. Its count includes its share of the bonds, so a formally empty shell has one too.", "Energies are from the Fermi level, and states are counted down to −12 eV, or −17 for Y 4d, Ga 4s and Ga 4p. A shell may have gaps between its marks, so its centre is a mean and needn't be a level. Weight in a distant band can pull a mark far out, and the centre too.", "Densities of states are of both spins, and are converged to about 5%, except beside narrow peaks and in dips. Those at the Fermi level are averaged over about 0.1 eV, so beside a steep edge they take in its tail.", "The rest of the states lies in shells that aren't named, such as most elements' outer s, or in no orbital, as between the atoms. Most metals' empty p shells aren't projected on, so their neighbours' counts and shares take in part of that weight.", "The d shell of Y is wide enough to take in part of the neighbours' states, so its weight in the filled states and at the Fermi level can be too high.", "These states are calculated without spin–orbit coupling, which would split Ir 5d."], "values": {"filled_shells": {"Y 4d": {"electrons_per_atom": 2.1, "centre_eV": -3.03, "lower_mark_eV": -6.7, "upper_mark_eV": -0.6}, "Ir 5d": {"electrons_per_atom": 8.0, "centre_eV": -2.57, "lower_mark_eV": -4.6, "upper_mark_eV": -0.9}, "Ga 4s": {"electrons_per_atom": 1.2, "centre_eV": -6.75, "lower_mark_eV": -8.9, "upper_mark_eV": -2.2}, "Ga 4p": {"electrons_per_atom": 2.2, "centre_eV": -2.98, "lower_mark_eV": -6.3, "upper_mark_eV": -0.5}}, "states_at_the_fermi_level_per_eV_per_atom": 0.47, "mean_states_per_eV_per_atom_in_ranges_from_the_fermi_level": {"−1.5 to 0 eV": 0.78, "−0.3 to 0 eV": 0.42, "0 to 0.3 eV": 0.49, "0 to 1.5 eV": 0.35}, "shares_at_the_fermi_level_percent": {"Ir 5d": 44, "Ga 4p": 30, "Y 4d": 16, "Ga 4s": 2, "the rest": 9}, "states_at_the_fermi_level_per_eV_per_atom_of_its_element": {"Y 4d": 0.31, "Ir 5d": 0.5, "Ga 4s": 0.025, "Ga 4p": 0.39}}, "structure": {"cell": {"a": 8.366}, "sites": [["Y", "8c", 0.25, 0.25, 0.25], ["Ir", "2a", 0, 0, 0], ["Ir", "12d", 0.25, 0, 0.5], ["Ga", "12e", 0.3151, 0, 0]], "relaxed_in": "r²SCAN", "starting_structure": "a calculated one from the Alexandria database"}, "ground_state": {"method": "r²SCAN", "program": "our DFT code", "energy_above_hull_meV_per_atom": 8, "magnetic_order": "none"}, "notes_on_the_results": {"notes": ["Within 1.5 eV of the Fermi level the density of states, per eV and atom and averaged over about 0.1 eV, is highest (1.14) at −0.65 eV. It stays above half of that from −1.58 to −0.38 eV, which reaches beyond those 1.5 eV. Unaveraged, it is under 0.002, as in a gap or a very light band, from about +1.32 to +1.57 eV."]}, "run_times": {"this_property": ["Our DFT code, r²SCAN single point with density of states (17 atoms, 6×6×6 k-mesh, 11×11×11 k-mesh for the density of states): 22 s on 16 vCPUs (AMD EPYC)."]}}